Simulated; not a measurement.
{"property": "adsorption energy beyond DFT", "adsorbate": "SiCl4", "adsorbate_name": "silicon tetrachloride", "adsorbate_formula": "Cl4Si", "surface": "bare monoclinic ZrO₂(-111)", "series": ["Adsorption of the chlorosilanes on bare monoclinic ZrO₂(-111), changing the number of Cl", "Adsorption of the methylchlorosilanes on bare monoclinic ZrO₂(-111), changing the number of Cl", "Adsorption of the compounds SiX4 on bare monoclinic ZrO₂(-111), changing the ligands", "Adsorption of the compounds MCl4 on bare monoclinic ZrO₂(-111), changing the central atom M", "Adsorption of SiCl4 on bare oxides, changing the oxide", "Adsorption of SiCl4 on monoclinic ZrO₂(-111), changing how the surface is ended"], "definition": "The energy of the slab with one adsorbate, less those of the relaxed clean slab and the free adsorbate, so that a negative one means binding. It has no zero-point, thermal or spin–orbit term.", "slab": "The slab was cut from the bulk crystal, with 3 trilayers, of which the lowest is held. Its back is bare and relaxed. Its cell has 72 O and 36 Zr, and one adsorbate on one side, which is 0.75 per nm².", "structures": "A value beyond DFT is from single points on r²SCAN+rVV10's lattice and structures, and not at its own minimum. The structure with the adsorbate is the lowest found in which it stays whole, from poses that learned potentials proposed. Its Si is bonded to 1 O of the surface; 2 of its Cl are each bonded to 1 Zr of the surface.", "methods": {"RPA": "Exact exchange and the RPA's correlation on PBEsol's orbitals, with PAW, cutoffs of 570 eV for the orbitals and 200 eV for the response, and the DFT code's own corrections for that cutoff and for the mesh. It takes the whole slab, without spin, in a cell 24 Å high, with the Γ point, and the free adsorbate in a box. rSE adds renormalised single excitations.", "the functionals": "Plane-wave PAW DFT, with a dipole correction and Gaussian smearing of 0.01 eV, extrapolated to none. r²SCAN+rVV10 relaxed the slabs at a cutoff of 570 eV with the Γ point. rev-vdW-DF2, RPBE-D3, HSE06-D3 and ωB97M-V are self-consistent single points on those structures, at 510 eV (570 for ωB97M-V). D3 is the dftd3 library's, with zero damping for RPBE and Becke–Johnson damping for HSE06. The free adsorbate is in a box, at Γ. The DFT code's cutoffs are the middle of a smooth edge, and its single points have its search for lower electronic states. The slab's runs have no spin, and that with the adsorbate was tested for a magnetic state."}, "known_errors": {"beyond DFT": "This sort of face and adsorbate is unchecked against measurements. Against 13 measured energies of small molecules on bare TiO₂, RPA+rSE erred by 0.23 eV (29%) on average, nearly all by binding too strongly, which missed our marks; RPA erred by 0.06 eV (8%) on average, which met our marks; r²SCAN+rVV10 erred by 0.14 eV (18%) in the same cases. rSE can overshoot in bonds to a metal with an empty d shell. In 76 adsorptions on covalent faces, mostly weak ones (with a median of 0.4 eV), correcting a cluster to CCSD(T) moved RPA+rSE by 0.03 eV (6%) on average, and the RPA alone lay 0.09 eV (17%) from the result. In tests of convergence alone, a finer mesh or a higher response cutoff moved the RPA by 0.01 eV (1%) on average.", "the functionals": "Against 25 measured energies of small molecules on bare MgO, TiO₂ and ZnO, r²SCAN+rVV10 passed our check. It missed them by 0.12 eV on average (20% of their mean), always binding too strongly, and changes between like cases by 0.08 eV (23%). The other methods' errors in the energies were 9% in rev-vdW-DF2, 17% in RPBE-D3, 24% in HSE06-D3 and 19% in ωB97M-V. None of those adsorbates had Cl or Si, so this case counts as unchecked. In 76 adsorptions of molecules on silicon and, less often, its oxide and nitride, mostly weak ones, the mean differences from our values corrected to CCSD(T) were 8% (0.05 eV) for r²SCAN+rVV10, 10% for rev-vdW-DF2, 12% for ωB97M-V, 15% for RPBE-D3 and 17% for HSE06-D3. In 70 random cases, two searches that were at least as thorough as this one differed by over 0.05 eV in five (by up to 1.2 eV, or about 50%), and in a sixth only one of them found a minimum with the molecule whole. So a lower structure is missed in a few per cent or more. In 25 cases, 1.3 to 2 times the area moved the energy by 0.02 eV on average (1%), and 0.19 at most. In 27 cases on nine crystalline faces, a slab half as thick again moved it by 0.01 eV on average (1%) and 0.08 at most, but on rutile TiO₂(110) the thickness moved it by up to 0.3 eV (12%)."}, "notes": ["In r²SCAN+rVV10 the search also met a lower product of a reaction, so the whole adsorbate is at best metastable."], "adsorption_energy_eV": {"RPA+rSE": -1.66, "RPA": -1.45, "r²SCAN+rVV10": -1.73, "rev-vdW-DF2": -1.43, "RPBE-D3": -1.14, "HSE06-D3": -2.04, "ωB97M-V": -1.87}, "agreement": "All the methods agree on the sign.", "parts_of_RPA+rSE_eV": {"without_correlation": -0.21, "RPA_correlation": -1.24, "single_excitations": -0.21}, "structure": {"about": "In Å, from the slab's nearest atom, with z along the outward normal.", "cell_ang": [[11.97, 0.0, 0.0], [-4.981, 11.115, 0.0], [0.0, 0.0, 30.0]], "adsorbate": ["Si 0.23 0.22 1.65", "Cl 0.85 -1.79 1.90", "Cl 1.60 1.88 1.25", "Cl -1.87 0.91 1.72", "Cl 0.40 0.59 3.72"], "nearest_atoms_of_the_slab": ["O 0.00 0.00 0.00", "Zr -1.74 0.91 -0.96", "Zr 1.58 3.04 -1.41", "O 3.59 2.67 -0.73", "O -2.82 2.80 -0.55", "O -0.42 2.49 -1.14", "O -2.85 -1.07 -0.63", "O 2.87 -0.96 -0.55", "O 2.01 1.05 -2.00", "O -0.22 -2.50 -1.25", "Zr 1.06 -0.93 -1.60", "Zr 4.08 0.62 -1.22"]}, "run_times": ["the RPA on PBEsol's orbitals, in the DFT code, 2 runs (108 to 113 atoms): 74 s each on one H200.", "the RPA on PBEsol's orbitals, for the free adsorbate, in the DFT code (5 atoms): 21 s on one H100."]}